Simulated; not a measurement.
{"step": "CH2C(C)CH2* → CH2CC* + CH2*", "face": "ε-TaN(10-11)", "about": "Part of a network of reactions for the thermal atomic layer deposition of TaN on itself. The slab was cut from the crystal at rev-vdW-DF2's lattice (a = 5.210, c = 2.913 Å), and is 9.2 Å thick, with its lowest 58% of atoms held and N outermost. In rev-vdW-DF2 it had the lowest surface energy of 12 endings with the film's own formula, of 4 low-index faces that aren't polar, each in its smallest cell. In rev-vdW-DF2's tests of this slab with Cl, CO and an adatom, a finer k-mesh than the energies' moved an energy of adsorption by up to 0.02 eV (0.7%), a wider cell (where the site was the same) by 0.006 eV (0.3%), and more held layers by 0.03 eV (1.1%), where the percentages are of those energies' mean size. Vibrations are taken on a rigid slab, so by the reduced mass the stretch of a bond to one of its N, other than H's, can be a quarter or more too low. The film is taken to be this form of the crystal, though it may grow in another, or be amorphous.", "method": "Plane-wave PAW DFT in our DFT code. rev-vdW-DF2 made the structures and vibrations, from starts that learned potentials proposed, and r²SCAN+rVV10, optB88-vdW and RPBE are single points on those structures. optB88-vdW is close kin to rev-vdW-DF2, so their agreement shows little, and RPBE has no dispersion, so it binds large fragments too weakly. A star marks what is adsorbed. Each fragment is alone in its cell on a clean face, where a film that grows is crowded and rough. Energies are electronic, with no zero-point energy unless they say so. The slab is Ta48N48, with its lowest 56 atoms held, in a cell of 1.12 nm² by 25 Å, with a dipole correction. Its k-mesh is 2×2 shifted for structures and 3×3 shifted for energies, which are extrapolated from a Gaussian smearing of 0.2 eV. Each energy had a search for lower electronic states. rev-vdW-DF2's also tested for a magnet, and the other methods have spin only where it found one. Wavenumbers are with the slab held still, so by the reduced mass the stretch of a bond to one of its atoms is too low, by up to about half where that atom is much the lighter. Reactants and products are each at their lowest found, and apart, from runs that aren't among those timed here. Atoms count as bonded within 1.22 times the sum of their covalent radii plus 0.1 Å, and hollows of different stacking aren't told apart.", "search": "The learned potential PET-MAD began 18 scans and 40 guesses with the bonds half made, and refined the lowest, which it also tried at 24 other places. Another learned potential climbed from 32 copies of the lowest tops. DFT tried 3 of the lowest paths, and a lower one may exist. Moves between sites and conformers are taken to be faster than the step. One calculator jumped between all these structures, which is the likely cause of any warning on its trajectory's energy.", "known_errors": ["Against 15 barriers of small molecules on Ru, Rh, Ir and NiAl, derived from measurements (three are those of functionals that match molecular beams, one of them RPBE), the mean absolute error was 0.41 eV (46% of the mean size) in rev-vdW-DF2, 0.50 (55%) in r²SCAN+rVV10, 0.35 (39%) in optB88-vdW and 0.16 (18%) in RPBE. On average rev-vdW-DF2 put the 7 from the gas 0.56 eV (77%) too low, the 5 splittings on the surface 0.29 eV (31%) too low and the 3 recombinations 0.28 eV (22%) too high. In rev-vdW-DF2, 29 differences between them of over 0.2 eV (0.87 on average) were 58% off, and 86% had the right sign. So rev-vdW-DF2 missed our pass mark (0.2 eV and 25%, with differences under 50% off and 85% right in sign). RPBE met it. Trends between faces are barely tested. No measured case had a halogen, a precursor or a large ligand, or was on Mo or a silicide.", "A random 162 steps were searched again on PET-MAD alone, about three times as hard and from another seed. In rev-vdW-DF2 its top was over 0.1 eV lower (about 14% of a typical barrier) in 24, and that much higher in 11. Only 10 of the lower ones were converged saddles that lead to the products, and those were at most 0.5 eV lower.", "As a test of the program alone, VASP made r²SCAN+rVV10 single points on the same structures for 1099 steps of smaller fragments without spin. Its barriers differed from our DFT code's by a mean 0.004 eV (0.6% of their mean size), and by at most 0.03."], "outcome": "The top is a saddle that was converged on DFT's forces, with a negative curvature along its mode. DFT relaxations from its two sides gave the structures before and after it. Those could stop at 0.05 eV/Å, so either may be a shelf and no true minimum.", "top_above_the_reactants_eV": {"r²SCAN+rVV10": 1.53, "optB88-vdW": 1.41, "RPBE": 1.43}, "reaction_energy_eV": {"rev-vdW-DF2": -0.78, "r²SCAN+rVV10": -0.82, "optB88-vdW": -0.78, "RPBE": -0.74, "range": "0.08 eV, 10% of their mean size (0.04 eV without RPBE)", "signs": "agree"}, "rates": {"about": "By transition-state theory, at kT/h over the highest in free energy of the top and the two sides, with no tunnelling, diffusion or count of equivalent paths. Where two fragments meet, a constant is per site, and is to be multiplied by both coverages. The adsorbate's atoms vibrate harmonically on a rigid slab, with imaginary modes and those under 50 cm⁻¹ raised to that, which understates the entropy of what is loosely bound.", "°C": [200, 300, 400], "forward": {"rev-vdW-DF2_zero_point_change_to_the_top_eV": -0.11, "rev-vdW-DF2_prefactor_over_the_top_at_300_°C_per_s": "1.6e+13", "log10_rate_constant_per_s": {"rev-vdW-DF2": [-1.4, 1.2, 3.1], "r²SCAN+rVV10": [-2.0, 0.7, 2.7], "optB88-vdW": [-0.8, 1.7, 3.5], "RPBE": [-1.0, 1.5, 3.4], "range": [1.2, 1.0, 0.8], "range_without_RPBE": [1.2, 1.0, 0.8]}}, "backward": {"rev-vdW-DF2_zero_point_change_to_the_top_eV": 0.04, "rev-vdW-DF2_prefactor_over_the_top_at_300_°C_per_s": "8.5e+12", "log10_rate_constant_per_s": {"rev-vdW-DF2": [-11.4, -7.2, -4.2], "r²SCAN+rVV10": [-12.6, -8.1, -5.0], "optB88-vdW": [-10.9, -6.7, -3.8], "RPBE": [-10.6, -6.5, -3.6], "range": [2.0, 1.6, 1.4], "range_without_RPBE": [1.7, 1.4, 1.2]}}}, "in_rev-vdW-DF2": {"apart": {"CH2C(C)CH2*": "C to 3 Ta; C to 1 Ta (×3)", "CH2*": "C to 3 Ta; H to 1 Ta", "CH2CC*": "C to 3 Ta; C to 2 Ta; C to 1 Ta"}, "along_the_path": {"before": {"parting_C2–C6_Å": 1.49, "bonded": "C to 3 Ta; C to 1 Ta (×3)"}, "top": {"eV_against_the_top_on_the_structures_mesh": 0.0, "parting_C2–C6_Å": 2.35, "bonded": "C to 3 Ta; C to 2 Ta; C to 1 Ta (×2)"}, "after": {"eV_against_the_top_on_the_structures_mesh": -1.3, "parting_C2–C6_Å": 3.75, "bonded": "C to 3 Ta; C to 2 Ta (×2); C to 1 Ta"}}, "at_the_top": {"bonds_to_the_slab_Å": {"C1–Ta(s)": [2.08, 2.49, 2.56], "C2–Ta(s)": [2.35, 2.65], "C3–Ta(s)": [2.38], "C6–Ta(s)": [2.06]}, "own_bonds_Å": {"C1–C2": 1.39, "C2–C3": 1.41, "C3–H4": 1.09, "C3–H5": 1.09, "C6–H7": 1.1, "C6–H8": 1.1}, "bader_charge_e": -1.74, "bader_charges_e": {"C1": -0.88, "C2": -0.32, "C3": -0.18, "H4": 0.05, "H5": 0.04, "C6": -0.53, "H7": 0.05, "H8": 0.03}, "work_function_eV": {"clean": 4.28, "with_it": 4.39}, "d_band_centre_of_the_bonded_atoms_when_clean_eV": 0.9, "largest_move_of_a_slab_atom_Å": 0.24, "wavenumbers_cm-1": "242i 145 176 225 283 366 408 441 516 531 606 644 714 823 885 1026 1097 1317 1337 1435 2994 3027 3073 3132"}}, "run_times": ["a search for a fragment's poses with the learned potential PET-MAD (104 atoms): 403 s on 16 vCPUs (AMD EPYC).", "a search for a step's saddles with the learned potential PET-MAD (104 atoms): 1,174 s on 16 vCPUs (AMD EPYC).", "rev-vdW-DF2 search for a saddle and its ends in our DFT code, with the learned potential PET-MAD choosing the steps, 2 runs (104 atoms): 814 to 15,624 s each on 16 vCPUs (AMD EPYC, Intel Xeon).", "rev-vdW-DF2 relaxation of a slab in our DFT code (96 atoms): 72 s on 16 vCPUs (AMD EPYC).", "rev-vdW-DF2 single point on a slab in our DFT code, with a search for lower electronic states, 3 runs (96 to 104 atoms): 51 to 1,028 s each on 16 vCPUs (AMD EPYC, Intel Xeon).", "r²SCAN+rVV10 single point on a slab in our DFT code, with a search for lower electronic states, 2 runs (96 to 104 atoms): 514 to 539 s each on 16 vCPUs (Intel Xeon).", "optB88-vdW single point on a slab in our DFT code, with a search for lower electronic states, 2 runs (96 to 104 atoms): 78 to 142 s each on 16 vCPUs (AMD EPYC).", "RPBE single point on a slab in our DFT code, with a search for lower electronic states, 2 runs (96 to 104 atoms): 97 to 153 s each on 16 vCPUs (AMD EPYC, Intel Xeon).", "searches for saddles and their ends with a learned potential, and not DFT (104 atoms): 22 s on one shared H100.", "rev-vdW-DF2 force constants of an adsorbate by finite differences in our DFT code, 2 runs (104 atoms): 697 to 765 s each on 16 vCPUs (AMD EPYC, Intel Xeon)."]}